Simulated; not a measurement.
{"formula": "C13H20O6S", "space_group": "P-1", "property": "spin–orbit splittings at the band edges", "method": {"name": "r²SCAN with spin–orbit coupling", "program": "dft", "known_error": "In our tests on 11 semiconductors with no atom heavier than tellurium, r²SCAN's split-off energies were typically 5% under the measured ones (in Carrier and Wei, arXiv:cond-mat/0403409), while its gaps are usually too narrow, and its spin splittings have had only one test against measurement (Sakano et al., arXiv:1205.3005)."}, "notes": ["The bands, and so the gap, were made self-consistent with spin–orbit coupling, with no atom moved.", "The crystal has an inversion, which with time reversal keeps every level twofold, so no band's spins are split.", "Coordinates of k are in the reciprocal axes of the conventional cell.", "The remaining notes are on the crystal's structure and ground state.", "In a crystal of molecules, the gap in r²SCAN+rVV10 was typically 35 to 45% narrower than by G₀W₀ in our tests."], "structure": {"cell": {"a": 7.244, "b": 9.114, "c": 9.751, "alpha": 97.06, "beta": 97.04, "gamma": 95.84}, "sites": [["C", "2i", 0.0047, 0.1464, 0.3853], ["C", "2i", 0.0427, 0.6073, 0.7052], ["C", "2i", 0.0882, 0.2894, 0.0255], ["C", "2i", 0.1239, 0.7687, 0.7032], ["C", "2i", 0.1253, 0.1613, 0.9195], ["C", "2i", 0.1708, 0.4113, 0.2852], ["C", "2i", 0.2079, 0.182, 0.3607], ["C", "2i", 0.2242, 0.5752, 0.2819], ["C", "2i", 0.2234, 0.3071, 0.1609], ["C", "2i", 0.2702, 0.3469, 0.4086], ["C", "2i", 0.335, 0.0788, 0.4235], ["C", "2i", 0.4219, 0.3559, 0.1304], ["C", "2i", 0.4946, 0.2409, 0.0302], ["H", "2i", -0.0013, 0.1773, 0.4967], ["H", "2i", 0.0395, 0.973, 0.6393], ["H", "2i", 0.0563, 0.7329, 0.9562], ["H", "2i", 0.0231, 0.1465, 0.8251], ["H", "2i", 0.062, 0.5398, 0.6085], ["H", "2i", 0.1187, 0.5598, 0.79], ["H", "2i", 0.0985, 0.3935, 0.9809], ["H", "2i", 0.1255, 0.0568, 0.9634], ["H", "2i", 0.1507, 0.8289, 0.8087], ["H", "2i", 0.2255, 0.3855, 0.5081], ["H", "2i", 0.2602, 0.7697, 0.666], ["H", "2i", 0.2824, 0.7612, 0.3978], ["H", "2i", 0.3218, 0.0786, 0.5339], ["H", "2i", 0.3602, 0.9201, 0.2767], ["H", "2i", 0.3682, 0.7196, 0.9961], ["H", "2i", 0.4223, 0.3725, 0.4191], ["H", "2i", 0.4219, 0.4612, 0.0884], ["H", "2i", 0.4806, 0.1165, 0.4139], ["H", "2i", 0.5006, 0.1347, 0.0709], ["H", "2i", 0.5208, 0.3771, 0.2266], ["O", "2i", 0.2171, 0.6326, 0.1754], ["O", "2i", 0.2189, 0.1643, 0.2118], ["O", "2i", 0.2673, 0.6529, 0.4086], ["O", "2i", 0.2868, 0.9297, 0.3539], ["O", "2i", 0.3451, 0.3297, 0.7947], ["O", "2i", 0.404, 0.0657, 0.793], ["S", "2i", 0.3486, 0.2, 0.8667]], "relaxed_in": "r²SCAN+rVV10", "starting_structure": "a measured one from the Crystallography Open Database"}, "values": {"r²SCAN_gap_without_the_coupling_eV": 5.23, "r²SCAN_gap_with_the_coupling_eV": 5.23, "valence_top_at": "near k = (0.33, −0.5, 0.17)", "conduction_bottom_at": "near k = (0.33, 0.08, −0.25)", "valence_spin_splitting_meV": 0, "valence_spin_splitting_coefficient_α_eV_Å": 0, "conduction_spin_splitting_meV": 0, "conduction_spin_splitting_coefficient_α_eV_Å": 0}, "ground_state": {"method": "r²SCAN+rVV10", "program": "dft", "energy_above_hull_meV_per_atom": 151, "magnetic_order": "none"}, "notes_on_the_results": {"notes": ["Without the coupling, neither edge is a threefold level that lies clear of the other bands, so no split-off energy is given.", "The remaining notes are on the crystal's structure and ground state.", "Its volume ends 6% smaller than in the measured structure from which it began. The calculation leaves out thermal and zero-point expansion."]}, "run_times": {"this_property": ["r²SCAN single point, 2 runs (80 atoms): 15 s (18 k-points) and 31 s (72 k-points) on 16 vCPUs (Intel Xeon).", "r²SCAN single point with band energies, 2 runs (80 atoms, 18 k-points): 12 s (bands at 45 k-points) and 75 s (bands at 96 k-points) on 16 vCPUs.", "r²SCAN+SOC single point with band energies (80 atoms, 18 k-points, with a search for the band edges over many further k-points): 20 s on 16 vCPUs (AMD EPYC).", "Together these used 41 vCPU-minutes."]}}